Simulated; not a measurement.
{"formula": "Ti8ON7", "space_group": "Fm-3m", "property": "surface energy and work function", "of": {"face": "(3 1 1)", "terminations": ["ON3, with Ti at 0.55 Å beneath it as cut", "Ti, with 3 Ti at 0.11 Å beneath it as cut"]}, "method": {"name": "r²SCAN on a slab", "program": "dft", "known_error": "In our r²SCAN tests, work functions were 0.2 eV too low on average and up to 0.7 (37 faces of 16 crystals), and five elements' mean surface energies within 21% of measurement; compounds' are untested."}, "notes": ["The surface stress is rough: in our test on one face of a metal, it went from 0.8 to 1.9 N/m with the mesh and the thickness.", "The cut breaks 28.5 Ti–N (2.03 to 2.12 Å) and 5.0 Ti–O (2.22 Å) bonds per nm², for the two new faces together.", "The slab's two sides differ, so its energy and stress are their means, and any pair of numbers is in the order of the terminations.", "The slab is bare and stoichiometric. A learned potential (PET-OMat) chose its cut and starting positions, from which r²SCAN relaxed it, with its middle held. A reconstruction may have been missed, and no other thickness was tried."], "values": {"mean_surface_energy_J_per_m2": 2.57, "work_function_eV": [4.2, 3.44], "mean_tensile_surface_stress_averaged_over_directions_N_per_m": 1.0, "outer_atoms_move_out_from_slab_middle_A": [{"O": -0.17, "N": -0.2}, {"Ti": -0.33}]}, "structure": {"cell": {"a": 8.483}, "sites": [["Ti", "8c", 0.25, 0.25, 0.25], ["Ti", "24e", 0.2612, 0, 0], ["O", "4a", 0, 0, 0], ["N", "4b", 0.5, 0.5, 0.5], ["N", "24d", 0, 0.25, 0.25]], "relaxed_in": "r²SCAN", "starting_structure": "an ordered model of a disordered alloy, made by putting other elements into a structure from the Materials Project or the Crystallography Open Database and relaxing it with the learned potential PET-OMat", "slab": {"atoms": 64, "thickness_A": 10.2, "surface_cell": {"a": 6.0, "b": 10.39, "gamma": 106.8}}}, "ground_state": {"method": "r²SCAN", "program": "dft", "energy_above_hull_meV_per_atom": 2, "magnetic_order": "none"}, "notes_on_the_results": {"notes": ["Another cut of this face gives 2.6 J/m², as the mean of its two sides.", "Another cut of this face gives 2.46 J/m², as the mean of its two sides."]}, "run_times": {"this_property": ["The learned potential PET-OMat, first guess at the structure, which DFT may not use (16 atoms): 12 s on 4 vCPUs (AMD EPYC).", "The learned potential PET-OMat, screening and relaxations of candidate slabs, 4 runs: from 40 s (at most 112 atoms, 1 face) to 97 s (at most 200 atoms, 1 face) on 16 vCPUs (AMD EPYC), summing to 4.6 min.", "r²SCAN relaxation in a fixed cell, 5 runs (cell with vacuum): from 19 s (48 atoms, 49 k-points, 5 steps) to 2.8 min (64 atoms, 28 k-points, 6 steps) on 16 vCPUs (AMD EPYC), summing to 9.3 min.", "r²SCAN single point, 6 runs: from 25 s (48 atoms, 100 k-points, cell with vacuum) to 2.8 min (64 atoms, 60 k-points, cell with vacuum) on 16 vCPUs (AMD EPYC), summing to 11 min.", "r²SCAN single point, 2 runs (16 atoms): 71 s (1,400 k-points) and 3.3 min (1,600 k-points) on 4 vCPUs.", "Together these used 7.0 vCPU-hours.", "These runs were for 5 cuts of its faces together."]}}